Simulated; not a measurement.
{"formula": "I", "space_group": "Cmce", "property": "relaxed structure and ground state", "method": {"name": "optB86b-vdW", "program": "VASP 6.6.1", "in_general": "The crystal is relaxed with density functional theory in VASP, a plane-wave PAW code, using optB86b-vdW, a nonlocal van der Waals functional, with spin. DFT starts from a learned potential's guess (PET-MAD or PET-OMat) where that lies near the starting structure, and from the starting structure too where the guess goes far. A few collinear magnetic orders are tried wherever a moment survives, and the relaxation keeps the starting symmetry unless such an order lowers it. All this is at 0 K, for perfectly ordered crystals, without zero-point energy, spin–orbit coupling or a Hubbard U. VASP gives the energies, forces and stresses, and our own optimiser moves the atoms and the cell, with the stress corrected for the finite cutoff.", "caveats": ["Spin–orbit coupling, which is left out, may narrow this gap. In our tests on 207 iodides, pooled over methods from PBE and r²SCAN to hybrids and G₀W₀, it took 0.2 eV off the gap in the median, and up to 0.5."]}, "structure": {"cell": {"a": 7.321, "b": 4.515, "c": 9.687}, "sites": [["I", "8f", 0, 0.1715, 0.1223]], "relaxed_in": "optB86b-vdW", "starting_structure": "a measured one from the Crystallography Open Database", "before_relaxation": {"space_group": "Cmce", "cell": {"a": 7.255, "b": 4.795, "c": 9.78}, "sites": [["I", "8f", 0, 0.15, 0.117]]}}, "values": {"volume_Å3_per_atom": 40.03, "density_g_per_cm3": 5.26, "formation_energy_eV_per_atom": 0.0, "band_gap_eV": 0.8, "least_direct_gap_eV": 1.1, "magnetic_order": "none"}, "measured": ["Measured at an unlisted temperature: a = 7.255 Å, b = 4.795 Å and c = 9.780 Å (Harris et al., Journal of the American Chemical Society, 1928; COD 1010091). Cells that old were often given in kX units, and so may be 0.2% too short. The relaxed volume is 5.9% smaller. In the measured cell, the relaxed fractional coordinates put every atom within 0.12 Å of its measured place."], "notes_on_the_results": {"notes": ["Relaxed I: space group Cmce, 4 atoms in the primitive cell, 40.03 Å³ per atom, 5.26 g/cm³", "Neighbours: I has 3 I (1 at 2.83 and 2 at 3.35 Å).", "The strongest bonds, judged by their lengths, form separate I₂ groups, and the shortest contact between those is I–I at 3.35 Å.", "Formation energy: 0.000 eV per atom, from solid I₂ (space group Cmce).", "Magnetism: no moments survive from a start with parallel spins.", "Band gap (optB86b-vdW): 0.80 eV, indirect, from the zone-boundary point k = (0.5, 0.5, 0.5) to a point near k = (1, 0.13, 0). The least direct gap is 1.10 eV, at a point near k = (0, 0.1, 0). Spin–orbit coupling, which is left out, may narrow this gap. In our tests on 207 iodides, pooled over methods from PBE and r²SCAN to hybrids and G₀W₀, it took 0.2 eV off the gap in the median, and up to 0.5. Here k is in the reciprocal axes of the conventional cell."]}, "run_times": {"this_calculation": ["VASP, optB86b-vdW single point (4 atoms, 32 k-points, spin-polarised, light settings): 23 s on 16 vCPUs (AMD EPYC).", "The learned potential PET-OMat, finite-difference Hessian to precondition DFT's relaxation, 3 runs (4 atoms): 9 to 10 s each on 4 vCPUs (AMD EPYC), summing to 28 s.", "VASP, optB86b-vdW relaxation, 3 runs (4 atoms): from 61 s (32 k-points, 4 steps) to 1.7 min (64 k-points, 6 steps) on 16 vCPUs (AMD EPYC), summing to 4.3 min.", "VASP, optB86b-vdW single point with band energies (4 atoms, 147 k-points, bands at 232 k-points): 66 s on 16 vCPUs (AMD EPYC).", "Together these used 94 vCPU-minutes."]}}